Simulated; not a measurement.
{"material": "amorphous SiO₂/largely crystalline HfO₂ with an oxide layer of 50% La and 50% Lu", "family": "dipole layers between amorphous silica and largely crystalline hafnia", "design": {"dopant": "La", "codopant": "Lu", "share": 50}, "added_cations_1e14_per_cm2": {"La": 3.63, "Lu": 3.63}, "method": "Learned potentials made this structure. NEP89 quenched the two films, and PET-MAD relaxed them, and then, with every mass set to 25 u, melted the middle of the stack at 5000 K, held it at 3200 K for 4.5 ps, cooled it to 1400 K in 9 ps and then to 100 K, and relaxed it. r²SCAN at 500 eV (PAW, Γ point, dipole correction) then relaxed it for up to 12 steps, towards 0.12 eV/Å. Atoms tagged 0 stayed where the potentials put them, and those tagged 2 moved as one body. The undoped stacks' and crystalline oxides' values were calculated beforehand in the DFT code, with the same PAW files. A threshold shift is the vacuum step of a blank, which is the same stack with a layer of HfO₂, less this stack's.", "check_against_measurements": "This method missed its check: for six elements, differences between mean shifts were 0.32 V off, where 0.25 was allowed and predicting no change gives 0.44. That supports a large change's direction, and not its size. The other quantities are unchecked. No measured shift was compared for Lu.", "limits": "There is no silicon channel, gate metal or fixed charge, and the layer was put at the interface by hand. The potentials have no explicit long-range electrostatics. PET-MAD's energies favour large dipoles more than r²SCAN's do, so it probably exaggerates differences between layers. The slab's free faces can set its gap. The melt's height is fixed by an assumed volume for each oxide, which the added thickness mostly repeats.", "note": "This is one small glass. Its step scatters from glass to glass by 0.6 to 1.2 V, depending on the layer, so only the mean of many is a prediction. A state's shares are as the DFT code divides it among the atoms, and another division would give other shares.", "zero_of_the_shifts": "The blank only adds HfO₂ to HfO₂, which should shift nothing, yet its vacuum step lies 0.26 ± 0.05 V from that of the stack with no layer, for an unknown cause. So the zero of these shifts is unsure by about that much, and those from the blank were mostly more negative than the measured ones.", "threshold_shift_of_all_cells_V": {"mean": -0.413, "standard_error": 0.068, "cells": 128, "mean_from_the_stack_with_no_layer": -0.148}, "r2SCAN": {"vacuum_step_hafnia_less_silica_eV": 0.267, "slab_gap_eV": 3.953, "highest_filled_state_shares": {"Si": 0.0, "O": 0.95, "Hf": 0.05, "La": 0.0, "Lu": 0.0}, "lowest_empty_state_shares": {"Si": 0.22, "O": 0.71, "Hf": 0.01, "La": 0.04, "Lu": 0.02}, "threshold_shift_V": -1.747, "largest_force_left_eV_per_angstrom": 0.113, "dopants": {"La": {"effective_coordination_number": 5.25, "oxygen_bond_angstrom": 2.421, "share_of_its_oxygens_on_Si": 0.45, "share_of_its_oxygens_on_Hf": 0.5}, "Lu": {"effective_coordination_number": 5.37, "oxygen_bond_angstrom": 2.241, "share_of_its_oxygens_on_Si": 0.5, "share_of_its_oxygens_on_Hf": 0.38}}, "Si_O_Si_bridges": 43, "oxygens_on_one_Si": 10, "O_O_bonds": 0}, "structure_from_the_learned_potentials": {"cell_angstrom": [10.5, 10.5, 29.0], "elements": "Si O Si O O O O O O Si O O Si O O O Si O O O Si O O O Si O O O O O Si O Si Si Si Si Si Si O O O O O Si Si O O O Si O O Si O Si Si O O Si O Si O O O O Si O O O O O Si O O Hf O O O O O O O O Hf Hf O Hf O O Hf O O O O O O O O O Hf Hf Hf Hf Hf Hf Hf O Hf O O O O O Hf Hf Hf Hf O O O Hf O O O Hf O O O Hf O O O O O Hf Hf O O O O Hf O Hf O O O La O O La O Lu O O Lu O La Lu O Lu O O La O O", "tags": "00101001100001000111111100000101000011100011011011010110011001000110111021122122111211212121211222121211122111121121221122221122221212211212122111111111111111111111", "positions_angstrom": [[4.132, 8.754, 5.797], [2.688, 8.373, 5.095], [0.957, 8.919, 12.642], [7.721, 10.191, 6.158], [0.922, 7.325, 12.288], [3.812, 10.216, 6.405], [1.936, 1.716, 5.915], [4.047, 2.966, 10.057], [1.522, 1.986, 10.382], [5.612, 3.394, 6.509], [0.353, 2.418, 8.005], [10.269, 0.332, 6.511], [8.254, 7.881, 8.332], [9.262, 3.018, 10.149], [8.756, 3.938, 7.767], [3.432, 5.638, 8.215], [9.342, 2.672, 8.599], [3.264, 0.516, 10.901], [8.072, 7.122, 12.392], [6.647, 3.112, 10.55], [7.333, 8.05, 11.319], [5.304, 5.315, 10.103], [8.333, 1.684, 12.096], [1.578, 6.25, 10.013], [0.407, 1.832, 6.467], [3.043, 1.366, 8.185], [9.001, 9.326, 8.315], [4.945, 4.82, 6.086], [0.233, 7.231, 5.416], [1.364, 4.888, 12.581], [9.237, 6.753, 5.855], [3.746, 7.627, 9.67], [8.638, 3.799, 6.14], [2.546, 6.866, 8.84], [3.883, 5.871, 6.66], [1.753, 7.31, 5.942], [1.837, 6.09, 11.646], [7.502, 0.489, 12.807], [3.477, 6.325, 11.85], [9.83, 2.774, 5.64], [2.514, 5.866, 5.765], [5.71, 3.415, 8.113], [1.681, 1.443, 13.047], [5.379, 1.917, 14.406], [7.04, 8.724, 5.939], [6.183, 5.478, 13.348], [0.045, 9.147, 13.937], [8.46, 1.379, 8.121], [5.433, 3.728, 9.684], [2.455, 9.285, 13.14], [4.424, 7.41, 6.685], [7.741, 5.65, 13.102], [5.634, 8.903, 5.135], [8.103, 3.079, 11.279], [1.708, 0.843, 11.561], [9.16, 6.843, 7.478], [8.917, 5.226, 5.427], [3.03, 1.746, 9.758], [7.927, 7.61, 9.88], [3.354, 1.25, 6.616], [6.888, 8.104, 7.461], [0.737, 10.013, 11.426], [7.098, 3.296, 5.844], [4.581, 2.198, 6.105], [8.854, 0.055, 7.271], [4.269, 3.097, 14.238], [5.977, 1.142, 12.946], [1.863, 7.658, 7.562], [8.307, 4.406, 12.169], [8.638, 5.7, 14.448], [4.597, 6.646, 10.693], [8.114, 7.74, 5.192], [9.192, 1.467, 23.851], [6.591, 8.462, 18.693], [10.354, 5.065, 19.316], [6.384, 1.464, 23.901], [9.193, 4.969, 23.848], [0.054, 4.198, 15.299], [1.454, 3.215, 22.089], [3.949, 8.465, 23.852], [5.776, 6.768, 19.508], [2.467, 2.932, 18.194], [3.747, 6.689, 19.581], [10.488, 10.214, 23.477], [0.24, 7.335, 16.27], [1.148, 1.464, 17.724], [3.944, 1.472, 23.847], [2.299, 6.879, 18.158], [7.821, 1.466, 22.378], [3.104, 1.463, 20.286], [3.985, 6.714, 21.892], [4.49, 8.627, 18.235], [9.199, 8.467, 23.851], [5.345, 0.688, 17.248], [10.383, 8.467, 19.118], [3.941, 4.969, 23.852], [6.382, 4.965, 23.902], [3.978, 3.222, 21.892], [3.723, 3.324, 19.684], [5.238, 6.716, 23.478], [6.476, 4.968, 18.548], [2.572, 4.967, 22.376], [9.315, 3.2, 19.497], [9.267, 6.698, 19.721], [6.634, 1.339, 18.569], [6.704, 3.216, 22.088], [10.49, 6.716, 23.473], [4.519, 0.507, 14.79], [6.606, 5.062, 16.561], [0.011, 1.308, 19.523], [8.049, 1.482, 20.205], [9.23, 3.214, 21.894], [4.754, 9.48, 16.276], [1.386, 8.534, 17.535], [7.82, 4.966, 22.377], [3.784, 10.127, 19.714], [9.232, 10.214, 21.894], [1.134, 4.966, 23.899], [1.749, 1.889, 15.808], [9.34, 10.193, 19.77], [1.133, 1.465, 23.905], [6.39, 8.467, 23.903], [6.707, 10.215, 22.085], [5.233, 3.216, 23.475], [8.028, 8.502, 20.282], [5.825, 10.275, 19.643], [6.708, 6.717, 22.091], [5.24, 10.214, 23.476], [1.457, 10.216, 22.089], [3.983, 10.212, 21.894], [7.816, 3.194, 18.044], [9.233, 6.717, 21.891], [7.941, 4.899, 20.177], [2.576, 8.467, 22.378], [2.57, 1.466, 22.378], [2.732, 9.1, 16.079], [2.77, 5.018, 20.297], [1.46, 6.718, 22.083], [2.222, 10.308, 18.394], [10.484, 3.214, 23.478], [2.89, 8.443, 20.321], [7.825, 8.466, 22.379], [1.14, 8.464, 23.9], [0.246, 10.243, 16.652], [7.98, 6.79, 18.249], [4.824, 5.749, 15.104], [8.102, 10.242, 18.168], [7.275, 9.641, 11.752], [8.805, 9.052, 15.855], [5.647, 2.982, 19.3], [0.354, 6.074, 14.463], [2.468, 5.319, 15.183], [5.717, 7.673, 11.301], [8.253, 3.82, 15.88], [4.937, 8.202, 14.613], [4.653, 9.499, 12.823], [2.059, 3.351, 14.232], [6.741, 2.481, 15.098], [1.634, 10.498, 14.89], [4.41, 5.009, 18.378], [6.597, 8.615, 16.679], [1.341, 4.85, 17.377], [10.272, 2.994, 17.68], [8.008, 10.387, 14.175]]}, "structure_after_r2SCAN": {"cell_angstrom": [10.5, 10.5, 29.0], "elements": "Si O Si O O O O O O Si O O Si O O O Si O O O Si O O O Si O O O O O Si O Si Si Si Si Si Si O O O O O Si Si O O O Si O O Si O Si Si O O Si O Si O O O O Si O O O O O Si O O Hf O O O O O O O O Hf Hf O Hf O O Hf O O O O O O O O O Hf Hf Hf Hf Hf Hf Hf O Hf O O O O O Hf Hf Hf Hf O O O Hf O O O Hf O O O Hf O O O O O Hf Hf O O O O Hf O Hf O O O La O O La O Lu O O Lu O La Lu O Lu O O La O O", "tags": "00101001100001000111111100000101000011100011011011010110011001000110111021122122111211212121211222121211122111121121221122221122221212211212122111111111111111111111", "positions_angstrom": [[4.132, 8.754, 5.797], [2.688, 8.373, 5.095], [0.919, 8.823, 12.513], [7.721, 10.191, 6.158], [0.89, 7.215, 12.213], [3.812, 10.216, 6.405], [1.936, 1.716, 5.915], [4.048, 2.93, 10.065], [1.503, 1.92, 10.328], [5.612, 3.394, 6.509], [0.353, 2.418, 8.005], [10.269, 0.332, 6.511], [8.254, 7.881, 8.332], [9.27, 2.998, 10.145], [8.756, 3.938, 7.767], [3.432, 5.638, 8.215], [9.342, 2.672, 8.599], [3.243, 0.444, 10.834], [8.086, 7.076, 12.353], [6.66, 3.055, 10.526], [7.334, 7.999, 11.289], [5.311, 5.275, 10.071], [8.346, 1.625, 12.07], [1.555, 6.205, 9.947], [0.407, 1.832, 6.467], [3.043, 1.366, 8.185], [9.001, 9.326, 8.315], [4.945, 4.82, 6.086], [0.233, 7.231, 5.416], [1.337, 4.761, 12.442], [9.237, 6.753, 5.855], [3.751, 7.607, 9.667], [8.638, 3.799, 6.14], [2.546, 6.866, 8.84], [3.883, 5.871, 6.66], [1.753, 7.31, 5.942], [1.812, 5.994, 11.567], [7.481, 0.424, 12.736], [3.449, 6.242, 11.789], [9.83, 2.774, 5.64], [2.514, 5.866, 5.765], [5.71, 3.415, 8.113], [1.601, 1.323, 12.941], [5.355, 1.839, 14.249], [7.04, 8.724, 5.939], [6.158, 5.457, 13.223], [-0.014, 9.081, 13.781], [8.46, 1.379, 8.121], [5.437, 3.688, 9.692], [2.418, 9.194, 12.989], [4.424, 7.41, 6.685], [7.723, 5.609, 13.055], [5.634, 8.903, 5.135], [8.107, 3.026, 11.274], [1.663, 0.726, 11.46], [9.16, 6.843, 7.478], [8.917, 5.226, 5.427], [3.028, 1.72, 9.756], [7.936, 7.553, 9.856], [3.354, 1.25, 6.616], [6.888, 8.104, 7.461], [0.713, 9.889, 11.262], [7.098, 3.296, 5.844], [4.581, 2.198, 6.105], [8.854, 0.055, 7.271], [4.227, 2.994, 14.063], [5.955, 1.082, 12.792], [1.863, 7.658, 7.562], [8.31, 4.355, 12.152], [8.606, 5.652, 14.403], [4.596, 6.59, 10.676], [8.114, 7.74, 5.192], [9.221, 1.342, 23.664], [6.596, 8.346, 18.513], [10.35, 4.956, 19.149], [6.412, 1.34, 23.715], [9.222, 4.844, 23.662], [0.04, 4.063, 15.114], [1.482, 3.091, 21.903], [3.977, 8.341, 23.666], [5.785, 6.636, 19.316], [2.485, 2.799, 18.033], [3.763, 6.572, 19.41], [10.516, 10.089, 23.291], [0.243, 7.236, 16.118], [1.15, 1.343, 17.583], [3.972, 1.347, 23.66], [2.326, 6.768, 17.976], [7.849, 1.342, 22.192], [3.121, 1.342, 20.106], [4.013, 6.59, 21.706], [4.504, 8.511, 18.067], [9.228, 8.343, 23.665], [5.294, 0.583, 17.133], [10.386, 8.353, 18.95], [3.969, 4.845, 23.666], [6.411, 4.84, 23.716], [4.007, 3.098, 21.706], [3.745, 3.196, 19.515], [5.266, 6.591, 23.291], [6.467, 4.828, 18.376], [2.601, 4.842, 22.19], [9.32, 3.089, 19.332], [9.264, 6.589, 19.537], [6.647, 1.217, 18.399], [6.732, 3.092, 21.902], [10.519, 6.591, 23.287], [4.531, 0.42, 14.65], [6.627, 4.937, 16.406], [0.012, 1.188, 19.368], [8.055, 1.36, 20.021], [9.258, 3.09, 21.708], [4.739, 9.38, 16.13], [1.393, 8.423, 17.398], [7.849, 4.842, 22.191], [3.805, 10.011, 19.541], [9.261, 10.09, 21.707], [1.162, 4.842, 23.713], [1.734, 1.777, 15.667], [9.341, 10.077, 19.594], [1.162, 1.34, 23.719], [6.418, 8.343, 23.717], [6.735, 10.09, 21.899], [5.262, 3.092, 23.289], [8.034, 8.385, 20.097], [5.845, 10.156, 19.478], [6.737, 6.593, 21.905], [5.269, 10.09, 23.29], [1.485, 10.092, 21.903], [4.012, 10.088, 21.708], [7.826, 3.058, 17.865], [9.262, 6.593, 21.705], [7.941, 4.784, 19.985], [2.604, 8.343, 22.192], [2.598, 1.342, 22.192], [2.724, 9.006, 15.932], [2.78, 4.892, 20.098], [1.488, 6.593, 21.897], [2.22, 10.19, 18.244], [10.512, 3.09, 23.292], [2.902, 8.32, 20.132], [7.854, 8.342, 22.193], [1.169, 8.34, 23.714], [0.236, 10.128, 16.518], [7.998, 6.707, 18.054], [4.788, 5.625, 15.008], [8.1, 10.119, 17.983], [7.282, 9.593, 11.66], [8.798, 8.886, 15.733], [5.662, 2.873, 19.121], [0.346, 5.965, 14.346], [2.445, 5.209, 15.045], [5.727, 7.61, 11.258], [8.281, 3.688, 15.742], [4.891, 8.105, 14.46], [4.642, 9.436, 12.705], [1.996, 3.228, 14.102], [6.714, 2.411, 14.93], [1.596, 10.384, 14.767], [4.405, 4.888, 18.177], [6.577, 8.504, 16.506], [1.393, 4.72, 17.258], [10.284, 2.879, 17.531], [7.928, 10.3, 14.108]]}, "run_times": ["melt and quench of 2 cells with the learned potential PET-MAD, 64 runs (164 atoms): 2,017 to 5,329 s each on 4 vCPUs (AMD EPYC, Intel Xeon).", "r²SCAN relaxation, 128 runs (164 atoms): 129 to 757 s each on 16 vCPUs (AMD EPYC, Intel Xeon).", "HSE06 single point, 4 runs (164 atoms): 446 to 732 s each on 16 vCPUs (AMD EPYC, Intel Xeon)."]}